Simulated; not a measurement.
{"formula": "NH4VP2O7", "space_group": "P2_1/c", "property": "band gap", "method": {"name": "HSE06, without phonons or spin–orbit coupling", "program": "dft", "known_error": "In our tests on seven magnetic oxides of Ti or V, HSE06's gap was 0.9 to 2.2 eV wider than the measured one."}, "notes": ["The least direct gap is taken within one spin.", "Excitations within a partly filled d shell can absorb light far below this gap.", "Coordinates of k are in the reciprocal axes of the conventional cell.", "The remaining notes are on the crystal's structure and ground state.", "r²SCAN+U can choose the wrong magnetic order, or give one to a crystal that really has none."], "caution": "The crystal's structure or ground state is in some doubt; see the notes after the results.", "structure": {"cell": {"a": 7.472, "b": 10.155, "c": 8.264, "beta": 106.15}, "sites": [["N", "4e", 0.1861, 0.176, 0.0553], ["H", "4e", 0.1131, 0.2595, 0.0119], ["H", "4e", 0.201, 0.1235, 0.9545], ["H", "4e", 0.1101, 0.1194, 0.1164], ["H", "4e", 0.3162, 0.3029, 0.6362], ["V", "4e", 0.2384, 0.6036, 0.2585], ["P", "4e", 0.1337, 0.5977, 0.8293], ["P", "4e", 0.4391, 0.6319, 0.6875], ["O", "4e", 0.0021, 0.5016, 0.2751], ["O", "4e", 0.0887, 0.7361, 0.7575], ["O", "4e", 0.146, 0.5927, 0.0138], ["O", "4e", 0.3207, 0.6078, 0.5095], ["O", "4e", 0.3349, 0.5578, 0.8093], ["O", "4e", 0.3689, 0.0695, 0.7716], ["O", "4e", 0.4561, 0.7235, 0.2391]], "relaxed_in": "r²SCAN+U (U = 1 eV on V)", "starting_structure": "a calculated one from the Materials Project"}, "values": {"band_gap_eV": 3.19, "gap_type": "indirect, but nearly direct", "valence_top_at": "zone-boundary point k = (0, 0.5, 0.5)", "conduction_bottom_at": "Γ", "least_direct_gap_eV": 3.22, "least_direct_gap_at": "Γ", "sizes_of_the_largest_moments_within_atomic_spheres_μB": {"V": 1.54}}, "ground_state": {"method": "r²SCAN+U", "program": "dft", "energy_above_hull_meV_per_atom": 0, "band_gap_eV": 1.54, "magnetic_order": "ferromagnetic", "kind_of_order_is_decided_in_this_method": false}, "notes_on_the_results": {"notes": ["Both edges belong to the majority spin.", "The remaining notes are on the crystal's structure and ground state.", "The magnetic order is undecided, since the lowest states are too close to rank with confidence.", "The gap depends on the order: in r²SCAN+U and on the same k-points, another state, with opposed spins and no net moment, has a gap that is 0.07 eV wider."]}, "run_times": {"this_property": ["HSE06 single point with band energies (60 atoms, 12 k-points, bands at 9 k-points, spin-polarised): 1.7 min on 32 vCPUs (AMD EPYC)."]}}